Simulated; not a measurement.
{"formula": "Mg2CdZn2Se5", "space_group": "Imm2", "property": "electric field gradients and quadrupole couplings", "method": {"name": "r²SCAN+rVV10", "program": "dft", "known_error": "In our tests on 74 crystals, 83 quadrupole couplings of various elements lay typically 10% from the measured ones, and within 25% four times in five, though small ones can be far off."}, "notes": ["The gradients are for atoms at rest. Vzz is the tensor's principal value of largest size. A coupling is the size of eQVzz/h, for the isotope's tabulated quadrupole moment Q (Stone, IAEA, INDC(NDS)-0833, 2021). A site's number counts its element's sites in the structure's order.", "The remaining notes are on the crystal's structure and ground state.", "The gap in r²SCAN+rVV10 is typically 20 to 30% too narrow, by our tests."], "values": {"sites": {"Mg": {"Vzz_1e21_V_per_m2": -0.193, "asymmetry": 0.64, "isotope": "25Mg", "quadrupole_coupling_size_MHz": 0.93, "highest_NQR_line_MHz": 0.261}, "Cd": {"Vzz_1e21_V_per_m2": -2.45, "asymmetry": 0.4}, "Zn": {"Vzz_1e21_V_per_m2": 0.82, "asymmetry": 0.55, "Vzz_axis": "at 65° to its shortest bond (to Se)", "isotope": "67Zn", "quadrupole_coupling_size_MHz": 2.43, "highest_NQR_line_MHz": 0.692}, "Se1": {"Vzz_1e21_V_per_m2": -3.79, "asymmetry": 0.1}, "Se2": {"Vzz_1e21_V_per_m2": -8.28, "asymmetry": 0.36}, "Se3": {"Vzz_1e21_V_per_m2": 7.32, "asymmetry": 0.26}}}, "structure": {"cell": {"a": 4.117, "b": 20.597, "c": 5.889}, "sites": [["Mg", "4d", 0, 0.2003, 0], ["Cd", "2a", 0, 0, 0.0048], ["Zn", "4d", 0, 0.4004, 0.0012], ["Se", "2b", 0, 0.5, 0.2264], ["Se", "4d", 0, 0.1029, 0.2706], ["Se", "4d", 0, 0.3035, 0.2442]], "relaxed_in": "r²SCAN+rVV10", "starting_structure": "a calculated one, made by putting other elements into a structure from the Materials Project or the Crystallography Open Database and relaxing it with the learned potential PET-OMat"}, "ground_state": {"method": "r²SCAN+rVV10", "program": "dft", "energy_above_hull_meV_per_atom": 21, "magnetic_order": "none"}, "run_times": {"this_property": ["r²SCAN+rVV10 single point with electric field gradients (10 atoms, 160 k-points): 48 s on 4 vCPUs (Intel Xeon)."]}}